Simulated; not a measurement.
{"formula": "HfGe", "space_group": "Pnma", "property": "electric field gradients and quadrupole couplings", "method": {"name": "r²SCAN", "program": "dft", "known_error": "In our tests on 74 crystals, 83 quadrupole couplings of various elements lay typically 10% from the measured ones, and within 25% four times in five, though small ones can be far off."}, "notes": ["The gradients are for atoms at rest. Vzz is the tensor's principal value of largest size. A coupling is the size of eQVzz/h, for the isotope's tabulated quadrupole moment Q (Stone, IAEA, INDC(NDS)-0833, 2021).", "Spin–orbit coupling is left out, which can move the gradients at and beside Hf. In our tests it moved some heavy elements' by next to nothing, and Bi's in Bi₂Se₃ by over half."], "caution": "Some of these results are doubtful; see the notes after them.", "values": {"sites": {"Hf": {"Vzz_1e21_V_per_m2": -4.33, "asymmetry": 0.09, "isotope": "177Hf", "quadrupole_coupling_size_MHz": 353, "highest_NQR_line_MHz": 75.6}, "Ge": {"Vzz_1e21_V_per_m2": -6.41, "asymmetry": 0.85, "Vzz_axis": "at 84° to its shortest bond (to Ge)", "isotope": "73Ge", "quadrupole_coupling_size_MHz": 30.4, "highest_NQR_line_MHz": 4.75}}}, "structure": {"cell": {"a": 6.962, "b": 3.914, "c": 5.33}, "sites": [["Hf", "4c", 0.1776, 0.25, 0.1346], ["Ge", "4c", 0.0484, 0.25, 0.6567]], "relaxed_in": "r²SCAN", "starting_structure": "a calculated one, made by putting other elements into a structure from the Materials Project or the Crystallography Open Database and relaxing it with the learned potential PET-OMat"}, "ground_state": {"method": "r²SCAN", "program": "dft", "energy_above_hull_meV_per_atom": 2, "magnetic_order": "none"}, "notes_on_the_results": {"notes": ["By Löwdin's projections, Ge's p orbital along the axis of Vzz holds 1.09 electrons, and the two across it 0.96 each on average. These counts move charge from anions to cations, so they compare only between sites with like neighbours, and to about 0.03 electron. In our tests an imbalance of under 0.2 electron followed the gradient poorly.", "At Hf, a coarser mesh of k-points may change the gradient by up to a quarter, or by 0.04 × 10²¹ V/m² where it is small.", "Where the asymmetry is near 1, Vzz's sign and axis say little."]}, "run_times": {"this_property": ["r²SCAN single point with electric field gradients, 2 runs (8 atoms): 11 s (1,296 k-points) and 20 s (2,640 k-points) on 16 vCPUs (AMD EPYC).", "r²SCAN single point (8 atoms, 630 k-points): 44 s on 4 vCPUs (AMD EPYC).", "Together these used 11 vCPU-minutes."]}}